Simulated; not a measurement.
{"title": "CH(CH₃)₂* → H* + C₃H₆(g), at the two atoms of one dimer (Ge–CH(CH₃)₂ and Ge–H) on Si(001)-2×1, with its top layer of Ge", "sort": "β-hydride elimination", "process": "epitaxy on Si from the vapour, or its doping, pretreatment or contamination", "equation": "CH(CH₃)₂* → H* + C₃H₆(g)", "surface": "Si(001)-2×1, with its top layer of Ge: rows of dimers, eight to a cell. It is clean but for the reacting site. The site is the two atoms of one dimer (Ge and Ge), of which the first bears CH(CH₃)₂ and the second H. In the equation, * marks a group on the surface.", "series": [{"series": "β-hydride elimination, as the reaction changes (crystal: Si; face: (001)-2×1; cover of the other sites: none; site: the two atoms of one dimer; other atom's group: H; top layers: with its top layer of Ge)", "what_changes": "the reaction", "here": "CH(CH₃)₂* → H* + C₃H₆(g), at the two atoms of one dimer (Ge–CH(CH₃)₂ and Ge–H)"}, {"series": "β-hydride elimination, as the top layers change (reaction: CH(CH₃)₂* → H* + C₃H₆(g); crystal: Si; face: (001)-2×1; cover of the other sites: none; site: the two atoms of one dimer; other atom's group: H)", "what_changes": "the top layers", "here": "with its top layer of Ge, at the two atoms of one dimer (Ge–CH(CH₃)₂ and Ge–H)"}, {"series": "β-hydride elimination, as the cover of the other sites changes (reaction: CH(CH₃)₂* → H* + C₃H₆(g); crystal: Si; face: (001)-2×1; other atom's group: H; top layers: with its top layer of Ge; at the two atoms of one dimer (Ge–CH(CH₃)₂ and Ge–H))", "what_changes": "the cover of the other sites", "here": "none"}], "method": {"slab": "The slab has 7 atomic layers, and was built at the bulk's r²SCAN+rVV10 lattice constants. Its lowest two layers are held, as is the underside's ending of H. The top's reconstruction and cover were chosen, and weren't tested against others. For this record DFT relaxed all but the 64 held atoms of the slab's 155 (Ge₁₆Si₉₆C₃H₄₀), in a periodic cell of 15.37 by 15.37 Å at 90° (2.36 nm²) that is 25 Å high. Any DFT that went into making the slab beforehand, as for its lattice constants, was done in our DFT code, another plane-wave PAW code.", "dft": "Plane-wave PAW DFT in VASP 6.6.1, with a cutoff of 500 eV, the single k-point (0.25, 0.25), Gaussian smearing of 0.02 eV and a dipole correction. Each gas is one molecule in a box, at the same cutoff. The PAW datasets are VASP's C_GW_new, Ge_d, H_GW and Si, whose projectors are applied in real space on slabs. Structures were converged on r²SCAN+rVV10's own forces, to 0.03 eV/Å unless a doubt says otherwise, by our optimiser, in which a learned potential only chooses the next point. Each energy is then a single point from a fresh start, with its total moment held at a whole number. Where a closed shell on a slab had orbitals that polarise easily, or a narrow gap, a start with opposed moments was tried too, and a triplet if that won, if the gap was narrow or, in r²SCAN+rVV10, if one atom had filled and empty levels close together. A molecule with a small gap was tried at other total moments. Other methods began from r²SCAN+rVV10's moments, and on a slab kept an open shell's total. The lowest state is given, and that search can miss a lower one. The values in HSE06-D3(BJ), rev-vdW-DF2 and RPBE are such single points on r²SCAN+rVV10's structures, and not those methods' own minima or saddles. RPBE has no dispersion term, so can put a state that dispersion binds, as it does a large adsorbed molecule, far too high. Short launches in RPBE start each run, seed its spins, and print the charges of r²SCAN+rVV10's orbitals, which they then hold still. Their energies and forces, of which VASP can warn, aren't used.", "search": "Paths were searched with the potential PET-MAD (PET-MAD-S 1.6, learned from r²SCAN without spin), with D3(BJ) added. From 8 choices of reacting atoms it relaxed 101 poses with the bonds half made, tried to climb from 13 of them to saddles, and drove the bonds from 10 other starts, and found 6 paths, repeats included. The choices were of these sorts: the group's β H atom goes to the Ge atom that bore the alkyl; the group's β H atom goes to a surface Ge atom that is two bonds from its site; the group's β H atom goes to a surface Ge atom that is three or more bonds from its site. 2 of the lowest paths were then tried in DFT. The record gives one that runs downhill from the gas if there is one, and otherwise the lowest, preferring those without side reactions. Each saddle has a negative curvature in DFT, and was followed down on both sides. A lower path, or another reaction altogether, may exist.", "zero_point_terms": "They are harmonic, from the vibrations of 18 atoms at and around the reacting bonds, with all the others held. Each is for r²SCAN+rVV10's own states, and needn't suit a method whose value is between others. DFT's are from central differences of 0.03 Å, which soften the turning of an X–H, so that a free H₂'s or HF's reads up to about 200i cm⁻¹. "}, "known_errors": ["Too few measurements were found to check this sort of step. Against 2 barriers to ethylene's leaving from ethyl groups on Si(001), with and without Ge, with zero-point terms added and the lowest of our mechanisms for each, r²SCAN+rVV10 was off by 0.06 eV on average (3% of their mean size), and too high in 1. On the same structures the error was 0.17 eV (9%) in HSE06-D3(BJ), 0.16 eV (8%) in rev-vdW-DF2, 0.59 eV (31%) in RPBE. Both references rest on desorption peaks with an assumed prefactor, and are uncertain by about 15%. These checks, and any counts of repeated searches, are from calculations in our DFT code, another code. On our DFT code's structures for 81 cases, VASP's barriers and energies differed from that code's by a mean 0.016 eV in r²SCAN+rVV10 (1.4% of their mean size), by 0.009 eV or less in HSE06-D3(BJ) and RPBE (under 1%), and by 0.031 eV in rev-vdW-DF2 (3%). In the 38 quickest of 64 cases that were repeated whole, r²SCAN+rVV10's values differed by a median 0.013 eV (1%). But three of those searches ended with another path or site, and had values up to fourfold, or 1.5 eV, apart.", "In 94 random steps of this kind, a second search with two to four times the tries found a path more than 0.1 eV lower, or one with no barrier, in 6, where barriers averaged 1.0 eV. Six slower ones hadn't ended, and neither search can find a mechanism that wasn't among its routes.", "In our DFT code, a finer k-mesh moved barriers and reaction energies by under 0.01 eV on average (under 1%), and by 0.17 eV at most.", "Energies are electronic ones, extrapolated to no smearing, with no zero-point, thermal or entropy terms and no spin–orbit coupling. They hold for this slab and coverage, and the slab's size wasn't varied for this case."], "doubts": ["Some of these results are doubtful; see the notes after them."], "reacting_bonds": {"site_and_mechanism": "the group's β H atom goes to a surface Ge atom that is two bonds from its site", "bonds_to_form": ["H149–Ge15"], "bonds_to_break": ["C147–H149"], "bonds_free_to_break_or_stay": ["Ge11–C147", "Ge11–C146"]}, "outcome": "One saddle was found on the path. The path's largest rise is from the surface before the step to the products apart.", "values": [{"quantity": "barrier", "definition": "The energy of the saddle less that of the surface before the step.", "eV": {"r²SCAN+rVV10": 1.75, "HSE06-D3(BJ)": 1.92, "rev-vdW-DF2": 1.64, "RPBE": 1.75}, "agreement": "The slab's 3 methods with dispersion span 0.28 eV, or 16% of r²SCAN+rVV10's value.", "zero_point_term_to_add_eV": {"r²SCAN+rVV10": -0.18}}, {"quantity": "reverse barrier", "definition": "The energy of the saddle less that of the path's end.", "eV": {"r²SCAN+rVV10": 0.7, "HSE06-D3(BJ)": 0.76, "rev-vdW-DF2": 0.61, "RPBE": 0.63}, "agreement": "The slab's 3 methods with dispersion span 0.15 eV, or 21% of r²SCAN+rVV10's value.", "zero_point_term_to_add_eV": {"r²SCAN+rVV10": -0.06}}, {"quantity": "largest rise", "definition": "Each method's own largest rise from one state to a later one, between the reactants and the products, among the states that it calculated. In r²SCAN+rVV10 it's from the surface before the step to the products apart.", "eV": {"r²SCAN+rVV10": 1.9, "HSE06-D3(BJ)": 2.04, "rev-vdW-DF2": 1.97, "RPBE": 1.75}, "agreement": "The slab's 3 methods with dispersion span 0.14 eV, or 7% of r²SCAN+rVV10's value.", "zero_point_term_to_add_eV": {"r²SCAN+rVV10": -0.15}}, {"quantity": "reaction energy", "definition": "The energy of the products apart less that of the surface before the step. It's negative where the step releases energy. The surface after was relaxed from this path's end, and may not be in its lowest form.", "eV": {"r²SCAN+rVV10": 1.9, "HSE06-D3(BJ)": 2.04, "rev-vdW-DF2": 1.97, "RPBE": 1.3}, "agreement": "The slab's 3 methods with dispersion agree on the sign, and span 0.14 eV, or 7% of r²SCAN+rVV10's value. RPBE, without dispersion, has the same sign as r²SCAN+rVV10.", "zero_point_term_to_add_eV": {"r²SCAN+rVV10": -0.15}}, {"quantity": "reaction energy to the lowest product found", "definition": "The same equation's energy, to the lowest product of a separate search over sites and conformers, which a learned potential proposed and DFT relaxed. No path to that product was calculated. This case's series take this value. Its route or site, before it relaxed: the group's β H atom goes to the Ge atom that bore the alkyl. In it Ge11 is bonded to H153, Si27, Si23 and Ge12; H153 is bonded to Ge11. Its total moment in r²SCAN+rVV10 is 0.0 μB, unlike that of the surface after the step.", "eV": {"r²SCAN+rVV10": 1.58, "HSE06-D3(BJ)": 1.67, "rev-vdW-DF2": 1.47, "RPBE": 0.81}, "agreement": "The slab's 3 methods with dispersion agree on the sign, and span 0.20 eV, or 13% of r²SCAN+rVV10's value. RPBE, without dispersion, has the same sign as r²SCAN+rVV10."}, {"quantity": "reaction energy before anything leaves", "definition": "The energy of the path's end less that of the surface before the step.", "eV": {"r²SCAN+rVV10": 1.05, "HSE06-D3(BJ)": 1.16, "rev-vdW-DF2": 1.03, "RPBE": 1.12}, "agreement": "The slab's 3 methods with dispersion agree on the sign, and span 0.13 eV, or 12% of r²SCAN+rVV10's value. RPBE, without dispersion, has the same sign as r²SCAN+rVV10.", "zero_point_term_to_add_eV": {"r²SCAN+rVV10": -0.12}}, {"quantity": "desorption energy of what leaves", "definition": "The energy of the products apart less that of the path's end. It includes the surface's relaxation afterwards, and no barrier to it was searched for.", "eV": {"r²SCAN+rVV10": 0.85, "HSE06-D3(BJ)": 0.88, "rev-vdW-DF2": 0.94, "RPBE": 0.18}, "agreement": "The slab's 3 methods with dispersion agree on the sign, and span 0.09 eV, or 11% of r²SCAN+rVV10's value. RPBE, without dispersion, has the same sign as r²SCAN+rVV10.", "zero_point_term_to_add_eV": {"r²SCAN+rVV10": -0.03}}], "rate_constants": {"about": "log₁₀ of rates in s⁻¹ over one saddle at one site, by harmonic transition-state theory. Each takes its method's energies, and r²SCAN+rVV10's quantum vibrations of the atoms that the zero-point terms cover, with those under 50 cm⁻¹ raised to that. The spread is that of the methods with dispersion. It isn't the whole error, since tunnelling, other paths, anharmonic motion and the other atoms' entropy are left out. None is given where a barrier is too low for the theory, or from a molecule that the method binds by under 3kT. They haven't been checked against measurements, and aren't rates of growth or etching.", "tables": [{"of": "From the surface before the step over the saddle. The products lie above this saddle, so the whole step can be far slower.", "rates": [{"celsius": 400, "log10_per_second": {"r²SCAN+rVV10": 1.1, "HSE06-D3(BJ)": -0.2, "rev-vdW-DF2": 1.9, "RPBE": 1.1}, "spread_in_decades": 2.1}, {"celsius": 600, "log10_per_second": {"r²SCAN+rVV10": 3.9, "HSE06-D3(BJ)": 2.9, "rev-vdW-DF2": 4.5, "RPBE": 3.9}, "spread_in_decades": 1.6}, {"celsius": 800, "log10_per_second": {"r²SCAN+rVV10": 5.7, "HSE06-D3(BJ)": 4.9, "rev-vdW-DF2": 6.2, "RPBE": 5.7}, "spread_in_decades": 1.3}, {"celsius": 1000, "log10_per_second": {"r²SCAN+rVV10": 6.9, "HSE06-D3(BJ)": 6.2, "rev-vdW-DF2": 7.3, "RPBE": 6.9}, "spread_in_decades": 1.1}]}, {"of": "Backwards from the path's end over the saddle. The molecule can desorb instead, so this doesn't rank gases by how readily they react.", "rates": [{"celsius": 400, "log10_per_second": {"r²SCAN+rVV10": 8.0, "HSE06-D3(BJ)": 7.5, "rev-vdW-DF2": 8.6, "RPBE": null}, "spread_in_decades": 1.1}, {"celsius": 600, "log10_per_second": {"r²SCAN+rVV10": 9.1, "HSE06-D3(BJ)": 8.8, "rev-vdW-DF2": 9.6, "RPBE": null}, "spread_in_decades": 0.8}, {"celsius": 800, "log10_per_second": {"r²SCAN+rVV10": 9.8, "HSE06-D3(BJ)": 9.5, "rev-vdW-DF2": 10.2, "RPBE": null}, "spread_in_decades": 0.7}, {"celsius": 1000, "log10_per_second": {"r²SCAN+rVV10": 10.3, "HSE06-D3(BJ)": 10.1, "rev-vdW-DF2": 10.7, "RPBE": null}, "spread_in_decades": 0.6}]}]}, "notes": ["HSE06-D3(BJ)'s exact exchange is on VASP's coarser grid (PRECFOCK = Fast). "], "states": {"about": "All of these are r²SCAN+rVV10's, unless a key names another method. An atom's number is its place in the cell, and a bonded neighbour is any atom within about 1.3 times the sum of the covalent radii, which at a saddle can be a mere contact. Energies count from the surface before the step, with any arriving gas far away. An imaginary wavenumber is from DFT's curvature along a direction that the optimiser's model gave, so its size is roughly a lower limit. Stiff vibrations are the harmonic ones above 1300 cm⁻¹, of the atoms around the reacting bonds alone. An atom's moment is that within its Voronoi cell. A slab's gap and edges are those of the whole thin slab at its k-points, surface states and underside included, so they aren't the material's own. Those points omit Γ, so they can overstate even the slab's gap, and serve only to compare states. Where a molecule has no bound empty level, its LUMO is a state of its box. The dipole is the whole cell's, and is positive where its positive end is on top. Bader's charges are left out where their basins were doubtful, and on a slab with covalent bonds between like atoms, where their signs can mislead. Hirshfeld's are on another scale, and are usually several times smaller. ", "in_order": [{"state": "the surface before the step", "is": "a minimum", "energy_eV": 0.0, "lengths_Å": {"H149–Ge15": 3.98, "C147–H149": 1.09, "Ge11–C147": 2.9, "Ge11–C146": 1.99}, "bonded_neighbours_Å": {"Ge11": "C146 1.99, Si23 2.39, Si27 2.39, Ge12 2.49", "Ge15": "Si31 2.37, Si27 2.37, Ge16 2.50", "C146": "H155 1.10, C147 1.52, C151 1.52, Ge11 1.99", "C147": "H149 1.09, H148 1.10, H150 1.10, C146 1.52", "H149": "C147 1.09"}, "hirshfeld_charges_e": {"Ge11": 0.11, "Ge15": 0.11, "C146": -0.08, "C147": -0.11, "H149": 0.04}, "gap_eV": {"r²SCAN+rVV10": 0.9, "HSE06-D3(BJ)": 1.29}, "band_edges_from_the_vacuum_eV": {"r²SCAN+rVV10": {"highest_filled": -5.18, "lowest_empty": -4.28}, "HSE06-D3(BJ)": {"highest_filled": -5.34, "lowest_empty": -4.05}}, "dipole_e_Å": 0.15}, {"state": "the path's start", "is": "a minimum", "energy_eV": 0.0, "lengths_Å": {"H149–Ge15": 3.22, "C147–H149": 1.1, "Ge11–C147": 2.9, "Ge11–C146": 1.99}}, {"state": "the saddle", "is": "a saddle", "energy_eV": 1.75, "lengths_Å": {"H149–Ge15": 1.61, "C147–H149": 1.94, "Ge11–C147": 3.11, "Ge11–C146": 2.32}, "angles_deg": {"C147–H149–Ge15": 144}, "imaginary_wavenumber_per_cm": 497, "bonded_neighbours_Å": {"Ge11": "C146 2.32, Si27 2.36, Si23 2.40, Ge12 2.50", "Ge15": "H149 1.61, Si27 2.36, Si31 2.41, Ge16 2.56", "C146": "H155 1.10, C147 1.38, C151 1.51, Ge11 2.32", "C147": "H148 1.09, H150 1.09, C146 1.38", "H149": "Ge15 1.61"}, "hirshfeld_charges_e": {"Ge11": 0.12, "Ge15": 0.03, "C146": -0.04, "C147": -0.01, "H149": -0.05}, "gap_eV": {"r²SCAN+rVV10": 0.81, "HSE06-D3(BJ)": 1.17}, "dipole_e_Å": 0.37}, {"state": "the path's end", "is": "a minimum", "energy_eV": 1.05, "lengths_Å": {"H149–Ge15": 1.55, "C147–H149": 3.3, "Ge11–C147": 2.33, "Ge11–C146": 2.57}, "bonded_neighbours_Å": {"Ge11": "C147 2.33, Si23 2.38, Si27 2.40, Ge12 2.49", "Ge15": "H149 1.55, Si27 2.39, Si31 2.40, Ge16 2.57", "C146": "H155 1.09, C147 1.37, C151 1.48", "C147": "H148 1.09, H150 1.09, C146 1.37, Ge11 2.33", "H149": "Ge15 1.55"}, "hirshfeld_charges_e": {"Ge11": 0.12, "Ge15": 0.02, "C146": 0.03, "C147": -0.06, "H149": -0.08}, "gap_eV": {"r²SCAN+rVV10": 0.77, "HSE06-D3(BJ)": 1.11}, "dipole_e_Å": 0.4}, {"state": "the surface after the step", "is": "a minimum", "lengths_Å": {"H149–Ge15": 1.54}, "stiff_vibrations_per_cm": [2065, 2066], "bonded_neighbours_Å": {"Ge11": "Si23 2.38, Si27 2.39, Ge12 2.51", "Ge15": "H149 1.54, Si27 2.38, Si31 2.38, Ge16 2.51", "H149": "Ge15 1.54"}, "hirshfeld_charges_e": {"Ge11": 0.02, "Ge15": 0.05, "H149": -0.06}, "moments_muB": {"cell": 2.0, "Ge16": 0.58, "Ge11": 0.58}, "gap_eV": {"r²SCAN+rVV10": 0.79, "HSE06-D3(BJ)": 1.15}, "band_edges_from_the_vacuum_eV": {"r²SCAN+rVV10": {"highest_filled": -5.23, "lowest_empty": -4.43}, "HSE06-D3(BJ)": {"highest_filled": -5.34, "lowest_empty": -4.19}}, "dipole_e_Å": -0.02}, {"state": "the leaving gas", "is": "a molecule of C₃H₆", "bonded_neighbours_Å": {"C146": "H155 1.09, C147 1.33, C151 1.49", "C147": "H148 1.08, H150 1.09, C146 1.33"}, "hirshfeld_charges_e": {"C146": -0.03, "C147": -0.11}, "homo_lumo_gap_eV": {"r²SCAN+rVV10": 6.0, "HSE06-D3(BJ)": 6.6}}]}, "structures": {"about": "Positions in Å of the reacting groups and the atoms that hold them, with the vacuum along +z. The slab is periodic in its plane, so two bonded atoms may be printed a cell apart. The minima and saddles are r²SCAN+rVV10's.", "the path's start": "Ge11 8.43 7.69 15.04; Ge12 10.92 7.69 14.99; Ge15 8.69 11.56 14.63; Ge16 11.07 11.51 15.41; Si23 7.78 5.80 13.73; Si27 7.78 9.57 13.72; Si31 7.76 13.58 13.81; C146 7.58 7.69 16.84; C147 7.85 9.01 17.56; H148 8.92 9.22 17.65; H149 7.38 9.85 17.02; H150 7.42 8.99 18.57; C151 6.09 7.41 16.72; H152 5.62 7.35 17.71; H153 5.59 8.20 16.16; H154 5.89 6.46 16.21; H155 8.08 6.87 17.37", "the saddle": "Ge11 8.49 7.81 14.82; Ge12 10.99 7.72 14.96; Ge15 8.54 11.49 14.94; Ge16 11.05 11.50 15.42; Si23 7.76 5.79 13.76; Si27 7.80 9.70 13.59; Si31 7.78 13.51 13.86; C146 7.51 8.11 16.90; C147 7.80 9.35 17.43; H148 8.81 9.59 17.76; H149 7.86 10.89 16.27; H150 7.00 10.01 17.75; C151 6.07 7.68 16.73; H152 5.56 7.62 17.70; H153 5.52 8.41 16.12; H154 5.98 6.71 16.24; H155 8.24 7.33 17.14", "the path's end": "Ge11 8.51 7.71 14.78; Ge12 11.00 7.69 14.95; Ge15 8.46 11.56 15.05; Ge16 11.01 11.52 15.44; Si23 7.77 5.72 13.68; Si27 7.78 9.72 13.70; Si31 7.80 13.50 13.81; C146 7.61 6.89 17.04; C147 7.75 8.24 16.91; H148 8.67 8.74 17.20; H149 7.70 11.50 16.39; H150 6.89 8.88 16.74; C151 6.31 6.18 16.95; H152 6.00 5.90 17.96; H153 5.53 6.81 16.52; H154 6.38 5.25 16.38; H155 8.49 6.30 17.30"}, "notes_on_the_results": {"doubts": ["A further relaxation, which began with an unpaired electron on each lone dangling bond, lowered the surface after the step by 0.11 eV in r²SCAN+rVV10, and the values use that form. The way to it wasn't calculated, and any other state with two such bonds may be too high by about as much.", "The total spin changes between the path's end and the products apart. The crossing between the spin states wasn't calculated, and may lie higher or slow the step."]}, "run_times": ["relaxations with the learned potential PET-MAD and D3(BJ) (155 atoms): 170 s on 8 vCPUs (AMD EPYC).", "r²SCAN+rVV10 relaxation in VASP, with the learned potential PET-MAD choosing the steps, 9 runs (146 to 155 atoms): 1,110 to 4,580 s each on 32 vCPUs (AMD EPYC).", "r²SCAN+rVV10 single point in VASP, after a rough start in RPBE, 11 runs (146 to 155 atoms): 1,366 to 6,155 s each on 32 vCPUs (AMD EPYC, Intel Xeon).", "search for the step's paths with the learned potential PET-MAD and D3(BJ) (155 atoms): 2,757 s on 16 vCPUs (AMD EPYC).", "r²SCAN+rVV10 search for saddles and their ends in VASP, with the learned potential PET-MAD choosing the steps (155 atoms): 6,724 s on 32 vCPUs (AMD EPYC).", "search for the lowest product with the learned potential PET-MAD and D3(BJ) (155 atoms): 243 s on 16 vCPUs (Intel Xeon).", "r²SCAN+rVV10 relaxation of a molecule in VASP, with the learned potential PET-MAD choosing the steps (9 atoms): 156 s on 8 vCPUs (AMD EPYC).", "r²SCAN+rVV10 single point of a molecule in VASP, after a rough start in RPBE (9 atoms): 157 s on 8 vCPUs (AMD EPYC).", "rev-vdW-DF2 single point in VASP, after a rough start in RPBE, 4 runs (146 to 155 atoms): 657 to 1,229 s each on 16 vCPUs (AMD EPYC, Intel Xeon).", "RPBE single point in VASP, after a rough start in RPBE, 4 runs (146 to 155 atoms): 518 to 719 s each on 16 vCPUs (AMD EPYC).", "HSE06-D3(BJ) single point in VASP, after a rough start in RPBE, 5 runs (146 to 155 atoms): 1,216 to 8,604 s each on 32 vCPUs (AMD EPYC).", "rev-vdW-DF2 single point of a molecule in VASP, after a rough start in RPBE (9 atoms): 65 s on 8 vCPUs (AMD EPYC).", "RPBE single point of a molecule in VASP, after a rough start in RPBE (9 atoms): 38 s on 8 vCPUs (AMD EPYC).", "HSE06-D3(BJ) single point of a molecule in VASP, after a rough start in RPBE (9 atoms): 50 s on 8 vCPUs (AMD EPYC).", "rev-vdW-DF2 single point in VASP, after a rough start in RPBE (146 atoms): 704 s on 32 vCPUs (AMD EPYC).", "RPBE single point in VASP, after a rough start in RPBE (146 atoms): 693 s on 32 vCPUs (AMD EPYC).", "r²SCAN+rVV10 force constants by finite differences in VASP, 4 runs (146 to 155 atoms): 16,158 to 21,433 s each on 32 vCPUs (AMD EPYC, Intel Xeon).", "r²SCAN+rVV10 force constants by finite differences in VASP (9 atoms): 2,708 s on 8 vCPUs (AMD EPYC)."]}